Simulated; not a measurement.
{"formula": "C20H36Sn2", "space_group": "P-1", "property": "refractive index and optical absorption", "method": {"name": "r²SCAN+rVV10 by independent particles, moved to HSE06's gap, without excitons, local fields, phonons or spin–orbit coupling", "program": "dft", "known_error": "In our tests on three crystals of molecules or rare-gas atoms the refractive index was 6 to 9% too high, partly because their relaxed cells are denser than the measured ones."}, "notes": ["Local fields, which are strong in a molecule or a molecular ion, would lower the index most along its bonds, and can halve the birefringence.", "The onsets rest on HSE06's gap, which is too narrow in such crystals, and leave out excitons, which lower a real edge and so take back much of that error, or reverse it. In our two tests, that gap lay 0.3 and 0.4 eV above the measured edge of absorption.", "The remaining notes are on the crystal's structure and ground state.", "In a crystal of molecules, the gap in r²SCAN+rVV10 was typically 35 to 45% narrower than by G₀W₀ in our tests."], "caution": "Some of these results are doubtful; see the notes after them.", "values": {"refractive_index_at_long_wavelengths": 1.76, "electronic_permittivity": 3.09, "refractive_index_at_589_nm": 1.81, "refractive_index_at_589_nm_by_polarisation": {"at 14° from b": 1.69, "at 49° from a": 1.81, "at 30° from c": 1.91}, "birefringence_at_long_wavelengths": 0.176, "birefringence_at_589_nm": 0.223, "abbe_number": 20, "onset_of_direct_absorption_at_1_per_μm_eV": 3.49, "onset_above_band_gap_eV": 0.25, "onset_of_direct_absorption_at_10_per_μm_eV": 3.56, "direct_absorption_at_589_nm_per_μm": 0, "efficiency_of_an_ideal_solar_cell_0.5_μm_thick_by_direct_absorption_percent": 1.2}, "structure": {"cell": {"a": 7.002, "b": 8.232, "c": 9.615, "alpha": 78.29, "beta": 77.74, "gamma": 69.81}, "sites": [["Sn", "2i", 0.0302, 0.2458, 0.2989], ["C", "2i", 0.0221, 0.0666, 0.1684], ["C", "2i", 0.034, 0.4651, 0.9359], ["C", "2i", 0.1305, 0.4602, 0.1543], ["C", "2i", 0.176, 0.5704, 0.244], ["C", "2i", 0.2469, 0.1226, 0.449], ["C", "2i", 0.2433, 0.3508, 0.9328], ["C", "2i", 0.2667, 0.6461, 0.5767], ["C", "2i", 0.3053, 0.3517, 0.0595], ["C", "2i", 0.3672, 0.2437, 0.8166], ["C", "2i", 0.4852, 0.736, 0.8995], ["H", "2i", 0.0191, 0.1321, 0.0579], ["H", "2i", 0.0418, 0.6293, 0.3206], ["H", "2i", 0.1138, 0.9756, 0.7951], ["H", "2i", 0.1596, 0.9526, 0.1722], ["H", "2i", 0.1692, 0.0669, 0.5483], ["H", "2i", 0.2247, 0.6764, 0.1746], ["H", "2i", 0.3052, 0.2181, 0.475], ["H", "2i", 0.2822, 0.5197, 0.5493], ["H", "2i", 0.3002, 0.493, 0.3052], ["H", "2i", 0.2695, 0.2001, 0.7675], ["H", "2i", 0.2844, 0.7352, 0.4776], ["H", "2i", 0.3875, 0.6296, 0.6384], ["H", "2i", 0.3773, 0.0185, 0.4053], ["H", "2i", 0.4473, 0.3165, 0.7299], ["H", "2i", 0.3918, 0.8372, 0.9659], ["H", "2i", 0.4004, 0.6423, 0.9121], ["H", "2i", 0.4839, 0.1269, 0.8584], ["H", "2i", 0.5096, 0.2019, 0.2127]], "relaxed_in": "r²SCAN+rVV10", "starting_structure": "a measured one from the Crystallography Open Database"}, "ground_state": {"method": "r²SCAN+rVV10", "program": "dft", "energy_above_hull_meV_per_atom": 126, "magnetic_order": "none"}, "notes_on_the_results": {"notes": ["Every transition is moved up by 0.73 eV, which makes the least direct gap 3.45 eV, as in HSE06. The band gap in HSE06 is 3.24 eV, and without phonons nothing is absorbed between the two.", "The transition across r²SCAN+rVV10's least direct gap, at Γ, is weak: its Kane energy 2|p|²/m is 0.13 eV, as a mean over polarisations. The first transition at that point whose mean Kane energy is 1 eV or more lies 0.96 eV higher.", "Some polarisation reaches 1 per μm at 3.47 eV, but from 4.00 to 4.21 eV none does, and only at 5.32 eV do they all. The first polarisation lies at 53° from c and the last at 9° from b, 77° apart. In between, the strongest absorption falls back to 0.00 per μm, at 4.06 eV.", "Up to 10 eV, the mean ε₂, smoothed by 0.1 eV, has 7 peaks, of which the lowest in energy and the most prominent are 1.4 at 3.7 eV, 2.8 at 4.7 eV, 2.6 at 6.3 eV and 2.1 at 7.6 eV.", "A weaker band lies below the main absorption, and the onset at 1 per μm may be either's.", "The remaining notes are on the crystal's structure and ground state.", "Its volume ends 7% smaller than in the measured structure from which it began. The calculation leaves out thermal and zero-point expansion."]}, "run_times": {"this_property": ["HSE06 single point with band energies (58 atoms, 18 k-points, bands at 6 k-points): 31 s on 32 vCPUs (Intel Xeon).", "r²SCAN+rVV10 single point with independent-particle optics (58 atoms, 48 k-points, 202 bands, k·p interpolation between the k-points): 33 s on 16 vCPUs (AMD EPYC).", "r²SCAN+rVV10 single point with independent-particle optics (58 atoms, 48 k-points, 1 k-point for the optics, 79 empty bands): 22 s on 16 vCPUs (AMD EPYC).", "Together these used 31 vCPU-minutes."]}}